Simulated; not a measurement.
{"formula": "YAgS2", "space_group": "R-3m", "property": "effective masses", "method": {"name": "r²SCAN+rVV10 without spin–orbit coupling or phonons, as the bare bands' conductivity masses, averaged over each edge's carriers at 300 K", "program": "The DFT code and BoltzTraP2 26.3.1", "known_error": "In our tests against HSE06 with spin–orbit coupling, r²SCAN's mean masses were 8% off for the electrons of 12 semiconductors and 13% off for the holes of nine, which were mostly too light."}, "notes": ["A carrier's mass is the harmonic mean over directions.", "The distance to the next band is the least at one k-point, among the states within 0.1 eV of the edge.", "Spin–orbit coupling splits a degenerate valence top, and can make the holes' density-of-states mass lighter.", "Coordinates of k are in the reciprocal axes of the conventional cell.", "The remaining notes are on the crystal's structure and ground state.", "r²SCAN+rVV10 puts Cu's and Ag's filled d levels too high, so such a compound's gap is typically 0.6 to 1.1 eV too narrow, and can close."], "values": {"electron_mass_mₑ": 0.59, "electron_masses_by_direction_mₑ": {"in the ab plane": 0.61, "along c": 0.56}, "electron_density_of_states_mass_mₑ": 2.2, "effective_density_of_conduction_states_at_300_K_per_cm3": 8.1e+19, "conduction_bottom_at": "near k = (0.37, 0, 1.42)", "distance_to_the_next_conduction_band_eV": 1.12, "hole_mass_mₑ": 0.68, "hole_masses_by_direction_mₑ": {"in the ab plane": 0.71, "along c": 0.62}, "hole_density_of_states_mass_mₑ": 1.1, "effective_density_of_valence_states_at_300_K_per_cm3": 2.8e+19, "valence_top_at": "zone-boundary point k = (0, 0, 1.5)", "distance_to_the_next_valence_band_eV": 0.0}, "structure": {"cell": {"a": 4.032, "c": 22.571}, "sites": [["Ag", "3a", 0, 0, 0], ["Y", "3b", 0, 0, 0.5], ["S", "6c", 0, 0, 0.1035]], "relaxed_in": "r²SCAN+rVV10", "starting_structure": "a calculated one from the Alexandria database"}, "ground_state": {"method": "r²SCAN+rVV10", "program": "dft", "energy_above_hull_meV_per_atom": 79, "magnetic_order": "none"}, "notes_on_the_results": {"notes": ["Two bands meet at the valence top, to within 5 meV.", "The remaining notes are on the crystal's structure and ground state.", "The crystal lies 79 meV per atom above another structure of this formula, one built by analogy with a form of YAgTe₂, in space group P-42_1m."]}, "run_times": {"this_property": ["r²SCAN+rVV10 single point with band energies, 6 runs (4 atoms, 100 k-points): from 6 s (bands at 58 k-points) to 16 s (bands at 278 k-points) on 4 vCPUs (Intel Xeon), summing to 71 s.", "BoltzTraP2, band interpolation and Boltzmann transport (4 atoms, 3 bands, 675 irreducible k-points): 39 s on 4 vCPUs (AMD EPYC).", "Together these used 7.3 vCPU-minutes."]}}